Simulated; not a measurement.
{"formula": "HfTiRh", "space_group": "P4/nmm", "property": "Bader charges", "method": {"name": "r²SCAN, with Bader's analysis of the density", "program": "our DFT code", "known_error": "In our tests on over 100 crystals, our DFT code's and VASP's mean charges of an element differed by 0.01 e in the median, and by about 0.3 e at most, in perchlorates, where our DFT code's match a calculation with all the electrons."}, "notes": ["A Bader charge is not an oxidation state: in a salt it's usually smaller, and in an alloy it also counts how the atoms share the space.", "Our own script averages the atoms' charges, and gives any maximum of the density on a bond between two like atoms of a non-metal or metalloid to those atoms.", "Electrons between the atoms, as in an electride, count as an atom's unless the density has a maximum there.", "The values leave out spin–orbit coupling."], "caution": "Some of these results are doubtful; see the notes after them.", "structure": {"origin_choice": 2, "cell": {"a": 3.135, "c": 10.316}, "sites": [["Hf", "2c", 0.25, 0.25, 0.101], ["Ti", "2c", 0.25, 0.25, 0.4174], ["Rh", "2c", 0.25, 0.25, 0.7291]], "relaxed_in": "r²SCAN", "starting_structure": "a calculated one from the Open Quantum Materials Database"}, "values": {"mean_charges_e": {"Hf": null, "Ti": 0.88, "Rh": -1.62}, "mean_basin_volumes_Å3": {"Hf": 16.1, "Ti": 12.3, "Rh": 21.6}, "electrons_outside_the_atoms_per_formula_unit": null}, "ground_state": {"method": "r²SCAN", "program": "our DFT code", "energy_above_hull_meV_per_atom": 22, "magnetic_order": "none"}, "notes_on_the_results": {"notes": ["The density has maxima away from the nuclei, whose 0.18 electrons per formula unit belong to no atom.", "Some are so faint that a small change of the density could remove them. Hf has +0.92 e with them and about +0.77 without, so its charge is not settled."]}, "run_times": {"this_property": ["Our DFT code, r²SCAN single point with Bader charges (6 atoms, 864 k-points): 28 s on 4 vCPUs (AMD EPYC)."]}}